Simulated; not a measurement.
{"formula": "Bi2HfS5", "space_group": "Cmcm", "property": "relaxed structure and formation energy", "method": {"name": "r²SCAN+rVV10", "program": "dft"}, "notes": ["A learned potential took the relaxation's first steps, and DFT finished it. No distortion of lower symmetry was looked for, except any that an order of spins or orbitals brings, so the crystal may be unstable against one.", "The values with spin–orbit coupling rest on a further run, with no atom moved. All the others leave it out. In our tests on four compounds of Pb, formation energies lay 0.12 eV per atom below measured enthalpies on average without the coupling, and 0.03 below with it.", "The hull is built from a list of measured and predicted phases of these elements, in the same method. Most of those were relaxed by a learned potential and then loosely by DFT, which in a few left the potential's cell as it was.", "In our tests the cohesive energies of 22 transition metals missed by 0.4 eV per atom on average, and a compound carries its elements' errors in proportion.", "Without spin–orbit coupling, which lowers free atoms of Tl, Pb, Bi and Po, the cohesive energy is too high.", "A label such as S1 counts that element's sites, in the structure's order.", "Our list of phases has no other structure of this formula, so none was compared.", "Without spin–orbit coupling, the gap in r²SCAN+rVV10 of a compound of Pb, Bi or Po can be far wider than the real one, as it is in PbTe and Bi₂Te₃.", "With spin–orbit coupling a gap in r²SCAN+rVV10 is usually too narrow, so it needn't be nearer the real one than the gap without."], "structure": {"cell": {"a": 5.279, "b": 13.301, "c": 12.758}, "sites": [["Bi", "8f", 0, 0.1443, 0.0615], ["Hf", "4c", 0, 0.8053, 0.25], ["S", "4c", 0, 0.2737, 0.25], ["S", "8f", 0, 0.0532, 0.6231], ["S", "8f", 0, 0.3085, 0.5883]], "relaxed_in": "r²SCAN+rVV10", "before_relaxation": {"source": "a calculated one from the Alexandria database", "space_group": "Cmcm", "cell": {"a": 5.291, "b": 13.597, "c": 12.859}, "sites": [["Bi", "8f", 0, 0.1437, 0.0613], ["Hf", "4c", 0, 0.808, 0.25], ["S", "4c", 0, 0.2717, 0.25], ["S", "8f", 0, 0.0534, 0.6234], ["S", "8f", 0, 0.303, 0.5877]]}}, "values": {"formation_energy_eV_per_atom": -0.827, "energy_above_hull_meV_per_atom": 134, "cohesive_energy_eV_per_atom": 4.22, "band_gap_eV": 1.7, "gap_is_direct": false, "least_direct_gap_eV": 1.83, "density_g_per_cm3": 5.61, "volume_Å3_per_atom": 27.99, "magnetic_order": "none", "formation_energy_with_spin_orbit_eV_per_atom": -0.74, "band_gap_with_spin_orbit_eV": 1.13, "least_direct_gap_with_spin_orbit_eV": 1.29, "dimensions_of_bonding": 3, "is_polar": false, "nearest_neighbours_Å": {"Hf–S": 2.48, "Bi–S": 2.65}, "neighbours": {"Bi": "6 S at 2.65 to 2.96 Å", "Hf": "6 S (2 at 2.48, 2 at 2.56 and 2 at 2.67 Å) [HfS₆ octahedron, angles 81 to 107°]", "S1": "2 Hf at 2.67 Å (162° apart) and 2 Bi at 2.96 Å", "S2": "1 Hf at 2.48 Å and 2 Bi at 2.65 and 2.74 Å", "S3": "1 Hf at 2.56 Å and 3 Bi (2 at 2.73 and 1 at 2.90 Å)"}, "lowest_mixture_of_other_formulas": [{"formula": "Bi2S3", "space_group": "Pnma", "share_of_atoms": 0.625, "formation_energy_eV_per_atom": -0.454, "structure_is_from": "the Materials Project"}, {"formula": "HfS2", "space_group": "P-3m1", "share_of_atoms": 0.375, "formation_energy_eV_per_atom": -1.806, "structure_is_from": "the Materials Project"}], "energy_above_that_mixture_meV_per_atom": 134}, "notes_on_the_results": {"notes": ["Through its 6 S, Bi shares edges with 3 Bi and 3 Hf, and corners with 3 Bi (Bi–S–Bi 109 to 150°) and 1 Hf. Through its 6 S, Hf shares edges with 6 Bi, and corners with 2 Bi and 2 Hf (Hf–S–Hf 162°).", "The formation energy is relative to rhombohedral Bi, hcp Hf and orthorhombic S₈.", "No moments survive from a start with parallel spins.", "The band gap is indirect, from a point near k = (0.55, 0.03, 0.02) to a point near k = (0, 1, 0.22). The least direct gap lies at a point near k = (0.42, 1, 0). Here k is in the reciprocal axes of the conventional cell."], "on_the_method": {"known_error": "On compounds with a large volume per atom in our tests, it missed measured formation enthalpies by 0.06 eV per atom and volumes by 1.7% on average. Its competing phases and elements may have used any of our builds. Put on one zero, their energies agreed within 0.13 meV per atom in nine of ten, but about one magnetic run in fifty ended in another state."}}, "run_times": {"relaxation_and_ground_state": ["The learned potential PET-MAD, first guess at the structure, which DFT may not use (16 atoms): 12 s on 4 vCPUs (AMD EPYC).", "r²SCAN+rVV10 single point, 3 runs (16 atoms): from 11 s (16 k-points) to 19 s (24 k-points, spin-polarised) on 4 vCPUs (AMD EPYC), summing to 45 s.", "r²SCAN+rVV10 relaxation (16 atoms, 24 k-points, 7 steps): 14 s on 16 vCPUs (AMD EPYC).", "r²SCAN+rVV10 single point with band energies, 3 runs (16 atoms, 24 k-points): from 7 s (bands at 20 k-points) to 11 s (bands at 50 k-points) on 16 vCPUs (AMD EPYC), summing to 26 s.", "r²SCAN+rVV10 single point with band energies (16 atoms, 24 k-points, bands at 10 k-points): 16 s on 4 vCPUs (AMD EPYC).", "r²SCAN+rVV10+SOC single point with band energies, 2 runs (16 atoms, 16 k-points): 15 s (bands at 13 k-points) and 16 s (with a search for the band edges over many further k-points) on 16 vCPUs (AMD EPYC).", "Together these used 24 vCPU-minutes."]}}